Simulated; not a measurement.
{"material": "amorphous SiO₂/largely crystalline HfO₂ with an oxide layer of 50% W and 50% Yb, at 10.9×10¹⁴ cations/cm²", "family": "thinner and thicker dipole layers between amorphous silica and largely crystalline hafnia", "design": {"dopant": "Yb", "codopant": "W", "share": 50, "cations": 12}, "added_cations_1e14_per_cm2": {"W": 5.44, "Yb": 5.44}, "method": "Learned potentials made this structure. NEP89 quenched the two films, and PET-MAD relaxed them, and then, with every mass set to 25 u, melted the middle of the stack at 5000 K, held it at 3200 K for 4.5 ps, cooled it to 1400 K in 9 ps and then to 100 K, and relaxed it. r²SCAN in VASP at 420 eV (PAW, Γ point, dipole correction) then relaxed it for up to 12 steps, towards 0.12 eV/Å. Atoms tagged 0 stayed where the potentials put them, and those tagged 2 moved as one body. A threshold shift is the vacuum step of a blank, which is the same stack with a layer of HfO₂, less this stack's. The learned potential is poor for open 4f shells, so it melted Lu in place of Yb, and only the DFT relaxation tells the two apart. There Yb is trivalent, with its 4f electrons held in the core, so their levels are left out of the gap. Our DFT code has no PAW file of Eu, Gd or Yb with 4f in the core, so VASP calculated these cells. The undoped ones are our DFT code's. The blank's layer has as many cations as this one. What HSE06 adds to the blank is taken from a blank with eight. No cell was tested for whether bonds still join the silica to the hafnia.", "check_against_measurements": "At this dose the method failed its check. With La, Al and Y, mean shifts from the blank were 0.37 V off, where predicting no shift gives 0.29, though the three came out in the measured order. From the stack with no layer, which wasn't the check's zero, they were 0.20 V off. The measured values were interpolated or scaled from other doses, and the other elements and quantities are unchecked at this one. No measured shift was compared for W. No measured shift was compared for Yb.", "limits": "There is no silicon channel, gate metal or fixed charge, and the layer was put at the interface by hand. The potentials have no explicit long-range electrostatics. PET-MAD's energies favour large dipoles more than r²SCAN's do, so it probably exaggerates differences between layers. The slab's free faces can set its gap. The melt's height is fixed by an assumed volume for each oxide, which the added thickness mostly repeats.", "note": "This is one small glass. Its step scatters from glass to glass by 0.6 to 1.2 V, depending on the layer, so only the mean of many is a prediction. A state's shares are of its weight inside VASP's PAW spheres, and another division would give other shares.", "zero_of_the_shifts": "The blank only adds HfO₂ to HfO₂, which should shift nothing, yet its vacuum step lies 0.41 ± 0.05 V from that of the stack with no layer, for an unknown cause. So the zero of these shifts is unsure by about that much, and those from the blank were mostly more negative than the measured ones. This layer's mean shift is negative from the blank and positive from the stack with no layer, so the calculation doesn't show which way it moves a threshold.", "threshold_shift_of_all_cells_V": {"mean": -0.281, "standard_error": 0.092, "cells": 128, "mean_from_the_stack_with_no_layer": 0.129}, "r2SCAN": {"vacuum_step_hafnia_less_silica_eV": -2.145, "slab_gap_eV": 3.188, "highest_filled_state_shares": {"O": 0.91, "Si": 0.01, "Hf": 0.0, "Yb": 0.09, "W": 0.0}, "lowest_empty_state_shares": {"O": 0.21, "Si": 0.01, "Hf": 0.02, "Yb": 0.03, "W": 0.73}, "threshold_shift_V": 0.581, "largest_force_left_eV_per_angstrom": 0.213, "dopants": {"W": {"effective_coordination_number": 4.59, "oxygen_bond_angstrom": 1.849, "share_of_its_oxygens_on_Si": 0.21, "share_of_its_oxygens_on_Hf": 0.32}, "Yb": {"effective_coordination_number": 5.17, "oxygen_bond_angstrom": 2.185, "share_of_its_oxygens_on_Si": 0.19, "share_of_its_oxygens_on_Hf": 0.42}}, "Si_O_Si_bridges": 43, "oxygens_on_one_Si": 10, "O_O_bonds": 0}, "structure_from_the_learned_potentials": {"cell_angstrom": [10.5, 10.5, 32.0], "elements": "O O O O O O Si O O O O O Si Si O O Si O O Si O O Si Si O O O Si O Si Si O O O O O Si O O O Si O O Si Si Si O Si Si Si Si Si O O Si Si O O O O O Si O O Si O O O O O O O Hf O Hf Hf O Hf Hf Hf O Hf O O O O O O O Hf Hf O Hf Hf O O O O Hf O O O Hf O O O O Hf O O O O O Hf O O O Hf Hf Hf O Hf O O O Hf Hf O O O O O O O O O O Hf Hf O O O Hf O Yb W O O O O Yb O O O O W W Yb O Yb W W O O W O Yb O O O O O O Yb O O O O O O O O O", "tags": "110111010000111101000011111101010110011010100010111110011111100110000001211121212222122121212111212211212112111221112111122221221122122221211122111111111111111111111111111111111111111", "positions_angstrom": [[0.183, 6.307, 12.232], [0.483, 8.728, 17.443], [5.738, 10.232, 6.465], [4.178, 8.161, 13.679], [1.392, 7.343, 19.65], [4.853, 2.358, 9.655], [6.43, 6.566, 7.693], [5.996, 3.136, 17.214], [1.25, 0.537, 7.578], [0.655, 1.933, 5.457], [3.642, 8.702, 6.903], [6.142, 5.999, 9.215], [8.434, 4.781, 15.606], [4.899, 6.475, 10.094], [10.037, 1.372, 9.274], [6.503, 0.999, 11.043], [0.728, 7.141, 8.094], [2.238, 1.867, 9.613], [9.621, 7.134, 5.547], [8.644, 1.46, 8.432], [10.139, 5.967, 7.851], [3.02, 0.403, 5.785], [4.702, 4.309, 11.814], [0.378, 2.221, 13.435], [7.914, 1.57, 13.077], [7.737, 3.531, 14.854], [0.636, 8.913, 11.68], [10.134, 10.054, 12.226], [0.461, 9.756, 5.352], [4.098, 6.984, 12.558], [0.999, 1.764, 8.614], [4.138, 5.112, 10.522], [2.16, 6.698, 7.441], [0.943, 7.219, 9.739], [9.26, 5.577, 14.424], [4.944, 6.432, 6.978], [1.363, 0.512, 5.961], [7.604, 2.489, 9.265], [9.847, 1.976, 14.686], [7.773, 0.113, 8.206], [3.727, 1.161, 9.73], [8.379, 9.39, 6.035], [3.75, 6.453, 15.556], [7.14, 9.61, 7.092], [4.124, 10.233, 6.842], [3.674, 7.267, 7.614], [4.56, 1.574, 14.098], [10.28, 2.947, 6.442], [1.089, 7.372, 11.358], [8.208, 2.001, 14.592], [3.422, 2.692, 13.852], [6.339, 2.421, 10.299], [6.467, 9.841, 13.004], [0.056, 8.493, 7.498], [9.87, 8.713, 6.046], [7.415, 0.305, 12.179], [1.906, 2.136, 13.95], [2.606, 7.12, 11.908], [6.154, 3.655, 11.408], [8.713, 10.113, 11.459], [0.011, 3.72, 12.873], [9.252, 5.818, 6.495], [8.962, 2.128, 6.98], [5.186, 7.387, 11.402], [0.058, 5.251, 13.465], [9.746, 4.379, 5.851], [3.961, 7.389, 9.209], [6.796, 8.162, 7.756], [7.65, 5.815, 6.9], [4.055, 0.388, 8.336], [0.745, 3.134, 7.758], [3.77, 0.274, 11.058], [5.295, 6.582, 25.118], [8.708, 6.708, 22.984], [3.25, 3.141, 18.754], [8.633, 5.415, 20.792], [5.294, 2.698, 26.591], [7.165, 8.017, 22.49], [3.544, 3.994, 26.221], [1.951, 0.169, 21.123], [1.795, 2.698, 26.593], [7.046, 9.245, 26.219], [0.045, 0.215, 24.833], [7.044, 2.744, 24.637], [6.832, 9.589, 21.263], [5.297, 7.95, 26.589], [5.294, 10.39, 26.643], [8.867, 9.222, 22.765], [3.543, 2.743, 24.636], [1.911, 5.583, 21.232], [3.545, 9.244, 26.219], [1.716, 9.23, 22.562], [7.042, 3.994, 26.221], [0.037, 2.576, 22.525], [7.088, 6.809, 20.876], [3.893, 4.663, 21.963], [3.545, 0.216, 24.829], [7.342, 1.571, 20.796], [8.793, 6.58, 25.119], [0.048, 7.994, 24.632], [10.464, 6.166, 21.381], [8.763, 1.444, 23.021], [0.045, 9.242, 26.22], [1.911, 1.49, 22.981], [3.546, 5.466, 24.832], [1.413, 5.207, 14.411], [5.302, 1.898, 22.819], [1.794, 6.58, 25.117], [5.309, 6.309, 18.76], [0.959, 0.039, 15.755], [1.528, 3.849, 22.148], [8.795, 7.949, 26.59], [8.794, 10.391, 26.648], [7.2, 2.722, 22.43], [0.056, 1.152, 21.131], [3.612, 6.916, 20.828], [0.046, 2.742, 24.639], [8.766, 0.007, 21.188], [0.002, 7.883, 22.568], [3.474, 2.807, 22.463], [9.287, 1.912, 17.861], [5.296, 1.331, 25.118], [3.546, 7.993, 24.634], [1.794, 5.14, 26.644], [5.294, 5.14, 26.646], [5.33, 5.607, 20.811], [1.795, 1.33, 25.121], [8.796, 2.699, 26.594], [2.304, 4.804, 19.475], [9.063, 3.81, 22.018], [8.791, 5.14, 26.647], [7.043, 5.466, 24.831], [1.893, 6.781, 22.983], [7.048, 7.995, 24.633], [1.794, 7.948, 26.588], [7.047, 0.218, 24.831], [1.796, 10.389, 26.646], [3.488, 8.169, 22.467], [0.044, 3.994, 26.223], [3.924, 9.803, 21.387], [5.298, 7.156, 22.903], [9.897, 4.22, 19.451], [8.797, 1.331, 25.122], [0.042, 5.466, 24.833], [2.344, 10.324, 17.338], [4.37, 8.195, 15.7], [1.667, 6.197, 17.012], [3.636, 3.224, 12.334], [9.712, 9.678, 13.757], [3.638, 3.76, 15.03], [5.258, 1.323, 16.262], [4.621, 5.494, 12.98], [7.426, 4.745, 19.088], [9.037, 9.833, 19.207], [3.393, 1.85, 20.618], [10.436, 8.331, 19.117], [10.347, 9.159, 15.415], [4.487, 10.264, 12.936], [1.758, 10.031, 19.314], [3.141, 6.666, 18.518], [2.432, 4.994, 15.954], [10.397, 3.263, 18.05], [6.011, 0.32, 18.21], [0.722, 7.747, 14.95], [6.108, 4.774, 17.903], [6.021, 8.105, 16.068], [5.494, 0.486, 20.301], [5.021, 3.918, 19.563], [10.406, 9.031, 20.913], [1.273, 2.36, 18.845], [9.516, 4.365, 16.736], [3.539, 1.58, 17.513], [6.736, 4.509, 21.756], [7.998, 0.138, 17.535], [3.513, 8.458, 17.353], [8.764, 9.082, 16.274], [1.474, 3.628, 16.775], [4.032, 10.018, 15.44], [0.277, 1.044, 12.312], [7.161, 5.45, 16.463], [3.868, 4.695, 17.406], [7.405, 1.099, 15.665], [9.259, 7.028, 19.152]]}, "structure_after_r2SCAN": {"cell_angstrom": [10.5, 10.5, 32.0], "elements": "O O O O O O Si O O O O O Si Si O O Si O O Si O O Si Si O O O Si O Si Si O O O O O Si O O O Si O O Si Si Si O Si Si Si Si Si O O Si Si O O O O O Si O O Si O O O O O O O Hf O Hf Hf O Hf Hf Hf O Hf O O O O O O O Hf Hf O Hf Hf O O O O Hf O O O Hf O O O O Hf O O O O O Hf O O O Hf Hf Hf O Hf O O O Hf Hf O O O O O O O O O O Hf Hf O O O Hf O Yb W O O O O Yb O O O O W W Yb O Yb W W O O W O Yb O O O O O O Yb O O O O O O O O O", "tags": "110111010000111101000011111101010110011010100010111110011111100110000001211121212222122121212111212211212112111221112111122221221122122221211122111111111111111111111111111111111111111", "positions_angstrom": [[0.353, 6.042, 12.219], [0.925, 8.372, 17.41], [5.738, 10.232, 6.465], [4.257, 7.972, 13.741], [1.941, 7.031, 19.694], [4.901, 2.292, 9.727], [6.43, 6.566, 7.693], [6.399, 2.786, 17.217], [1.25, 0.537, 7.578], [0.655, 1.933, 5.457], [3.642, 8.702, 6.903], [6.142, 5.999, 9.215], [8.761, 4.485, 15.629], [4.888, 6.442, 10.087], [10.038, 1.367, 9.272], [6.652, 0.955, 11.081], [0.728, 7.141, 8.094], [2.255, 1.858, 9.606], [9.621, 7.134, 5.547], [8.644, 1.46, 8.432], [10.139, 5.967, 7.851], [3.02, 0.403, 5.785], [4.793, 4.219, 11.792], [0.638, 1.967, 13.437], [8.081, 1.306, 13.166], [8.04, 3.235, 14.905], [0.7, 8.7, 11.738], [10.224, 9.85, 12.283], [0.461, 9.756, 5.352], [4.15, 6.842, 12.579], [0.999, 1.764, 8.614], [4.177, 5.045, 10.528], [2.16, 6.698, 7.441], [0.97, 7.133, 9.738], [9.564, 5.294, 14.462], [4.944, 6.432, 6.978], [1.363, 0.512, 5.961], [7.62, 2.485, 9.25], [10.139, 1.697, 14.707], [7.773, 0.113, 8.206], [3.736, 1.135, 9.739], [8.379, 9.39, 6.035], [4.11, 6.157, 15.594], [7.14, 9.61, 7.092], [4.124, 10.233, 6.842], [3.674, 7.267, 7.614], [4.79, 1.283, 14.048], [10.28, 2.947, 6.442], [1.157, 7.19, 11.356], [8.504, 1.705, 14.654], [3.679, 2.434, 13.814], [6.408, 2.362, 10.326], [6.527, 9.646, 12.915], [0.056, 8.493, 7.498], [9.87, 8.713, 6.046], [7.516, 0.146, 12.18], [2.18, 1.834, 13.908], [2.681, 6.998, 11.912], [6.262, 3.622, 11.395], [8.812, 9.914, 11.501], [0.302, 3.474, 12.903], [9.252, 5.818, 6.495], [8.962, 2.128, 6.98], [5.198, 7.328, 11.415], [0.346, 5.009, 13.478], [9.746, 4.379, 5.851], [3.961, 7.389, 9.209], [6.796, 8.162, 7.756], [7.65, 5.815, 6.9], [4.055, 0.388, 8.336], [0.745, 3.134, 7.758], [3.791, 0.205, 11.041], [5.883, 6.102, 25.099], [9.277, 6.248, 22.985], [3.752, 2.764, 18.79], [9.193, 4.993, 20.806], [5.882, 2.218, 26.572], [7.733, 7.567, 22.491], [4.132, 3.514, 26.202], [2.419, -0.33, 21.151], [2.383, 2.218, 26.575], [7.634, 8.765, 26.2], [0.633, -0.265, 24.814], [7.632, 2.264, 24.618], [7.376, 9.177, 21.341], [5.885, 7.47, 26.57], [5.882, 9.91, 26.624], [9.437, 8.745, 22.762], [4.131, 2.263, 24.617], [2.475, 5.113, 21.295], [4.133, 8.764, 26.2], [2.284, 8.744, 22.61], [7.63, 3.514, 26.202], [0.6, 2.149, 22.522], [7.644, 6.379, 20.888], [4.47, 4.189, 21.995], [4.133, -0.264, 24.81], [7.904, 1.138, 20.813], [9.381, 6.1, 25.1], [0.636, 7.515, 24.614], [11.045, 5.719, 21.405], [9.341, 0.992, 23.02], [0.633, 8.762, 26.201], [2.47, 1.007, 22.976], [4.134, 4.987, 24.813], [1.748, 4.991, 14.377], [5.878, 1.435, 22.79], [2.382, 6.1, 25.098], [5.769, 5.938, 18.811], [1.327, -0.294, 15.709], [2.118, 3.385, 22.206], [9.383, 7.469, 26.571], [9.382, 9.911, 26.629], [7.779, 2.29, 22.423], [0.606, 0.77, 21.127], [4.137, 6.455, 20.87], [0.634, 2.262, 24.62], [9.318, -0.414, 21.232], [0.573, 7.448, 22.55], [4.031, 2.335, 22.456], [9.722, 1.549, 17.872], [5.884, 0.851, 25.1], [4.134, 7.513, 24.615], [2.382, 4.66, 26.625], [5.882, 4.66, 26.627], [5.879, 5.189, 20.852], [2.383, 0.85, 25.102], [9.384, 2.22, 26.575], [2.778, 4.396, 19.525], [9.625, 3.374, 22.034], [9.379, 4.66, 26.628], [7.631, 4.986, 24.812], [2.47, 6.327, 23.004], [7.636, 7.515, 24.614], [2.382, 7.469, 26.569], [7.635, -0.262, 24.812], [2.384, 9.91, 26.628], [4.051, 7.708, 22.476], [0.632, 3.514, 26.204], [4.419, 9.346, 21.388], [5.869, 6.685, 22.898], [10.386, 3.871, 19.462], [9.385, 0.852, 25.103], [0.63, 4.986, 24.814], [2.732, 10.014, 17.293], [4.7, 7.911, 15.724], [2.048, 5.84, 17.089], [3.815, 3.058, 12.325], [9.873, 9.477, 13.838], [3.973, 3.481, 14.996], [5.61, 1.017, 16.199], [4.708, 5.37, 12.98], [7.911, 4.363, 19.091], [9.548, 9.481, 19.264], [3.907, 1.416, 20.62], [10.99, 8.016, 19.133], [10.644, 8.859, 15.423], [4.546, 10.028, 12.847], [2.21, 9.684, 19.295], [3.608, 6.262, 18.541], [2.762, 4.685, 15.929], [10.816, 2.933, 17.997], [6.417, -0.017, 18.308], [0.955, 7.438, 14.852], [6.557, 4.42, 17.934], [6.381, 7.844, 16.014], [5.998, 0.064, 20.388], [5.493, 3.556, 19.588], [11.022, 8.728, 20.974], [1.753, 2.062, 18.736], [9.82, 4.044, 16.773], [3.963, 1.258, 17.494], [7.296, 4.055, 21.73], [8.386, -0.179, 17.638], [3.892, 8.105, 17.412], [9.113, 8.76, 16.387], [1.734, 3.297, 16.594], [4.332, 9.759, 15.56], [0.429, 0.813, 12.312], [7.512, 5.186, 16.479], [4.219, 4.316, 17.422], [7.765, 0.776, 15.755], [9.815, 6.702, 19.259]]}, "run_times": ["melt and quench of 2 cells with the learned potential PET-MAD, 64 runs (183 atoms): 2,363 to 5,221 s each on 4 vCPUs (AMD EPYC, Intel Xeon).", "r²SCAN relaxation in VASP, 128 runs (183 atoms): 1,918 to 6,652 s each on 16 vCPUs (AMD EPYC, Intel Xeon).", "HSE06 single point in VASP, 4 runs (183 atoms): 1,917 to 3,871 s each on 16 vCPUs (AMD EPYC)."]}